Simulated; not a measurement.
{"formula": "ZnGa2S4", "space_group": "I-4", "property": "surface energy and band edges", "of": {"face": "(1 0 1)", "terminations": ["S, with Zn at 0.61 Å beneath it as cut", "S, with Ga at 0.57 Å beneath it as cut"]}, "method": {"name": "r²SCAN on a slab", "program": "dft"}, "notes": ["The cut breaks 3.2 Ga–S (2.29 Å) and 3.2 Zn–S (2.34 Å) bonds per nm², for the two new faces together.", "The slab's two sides differ, so its energy and stress are their means, and any pair of numbers is in the order of the terminations.", "The slab is bare and stoichiometric. A learned potential (PET-OMat) chose its cut.", "The remaining notes are on the crystal's structure and ground state.", "The gap in r²SCAN is typically 20 to 30% too narrow, by our tests."], "caution": "Some of these results are doubtful; see the notes after them.", "values": {"mean_surface_energy_J_per_m2": null, "ionisation_energy_eV": null, "electron_affinity_eV": null}, "structure": {"cell": {"a": 5.311, "c": 10.399}, "sites": [["Zn", "2a", 0, 0, 0], ["Ga", "2b", 0, 0, 0.5], ["Ga", "2c", 0, 0.5, 0.25], ["S", "8g", 0.241, 0.2503, 0.6301]], "relaxed_in": "r²SCAN", "starting_structure": "a calculated one from the Materials Project", "slab": {"atoms": 35, "thickness_A": 23.6, "surface_cell": {"a": 5.31, "b": 6.41, "gamma": 114.5}}}, "ground_state": {"method": "r²SCAN", "program": "dft", "energy_above_hull_meV_per_atom": 0, "magnetic_order": "none"}, "notes_on_the_results": {"notes": ["As cut, the slab has an electric field inside, from a polar cut or from charge that passes between its sides, and it wasn't relaxed. Another termination of this face needn't have one. Such a field tilts a slab's levels, and makes its energy depend on its thickness. So its figures are unreliable, and none is given as a value."], "on_the_method": {"known_error": "None applies, since it gives no value."}}, "run_times": {"this_property": ["The learned potential PET-OMat, first guess at the structure, which DFT may not use (7 atoms): 18 s on 4 vCPUs (AMD EPYC).", "The learned potential PET-OMat, screening and relaxations of candidate slabs, 4 runs (at most 128 atoms): from 50 s (1 face) to 4.3 min (13 faces) on 16 vCPUs (AMD EPYC), summing to 7.6 min.", "r²SCAN single point, 17 runs: from 15 s (56 atoms, 2 k-points, cell with vacuum) to 3.1 min (42 atoms, 81 k-points, cell with vacuum) on 16 vCPUs (AMD EPYC), summing to 15 min.", "r²SCAN single point, 8 runs: from 9 s (7 atoms, 112 k-points) to 41 s (28 atoms, 8 k-points, cell with vacuum) on 4 vCPUs (AMD EPYC), summing to 2.6 min.", "r²SCAN relaxation in a fixed cell, 6 runs (cell with vacuum): from 19 s (28 atoms, 8 k-points, 4 steps) to 86 s (84 atoms, 6 k-points, 6 steps) on 16 vCPUs (AMD EPYC), summing to 4.7 min.", "r²SCAN single point with band energies, 3 runs (cell with vacuum): from 49 s (42 atoms, 8 k-points, bands at 18 k-points) to 2.6 min (84 atoms, 6 k-points, bands at 14 k-points) on 16 vCPUs (AMD EPYC), summing to 6.0 min.", "r²SCAN single point with band energies, 2 runs (7 atoms, bands at 1 k-point): 7 s (75 k-points) and 7 s (4×4×4 k-mesh) on 4 vCPUs (AMD EPYC).", "HSE06 single point with band energies (7 atoms, 75 k-points, bands at 3 k-points): 18 s on 16 vCPUs (AMD EPYC).", "HSE06 single point, 3 runs (cell with vacuum): from 5.9 min (56 atoms, 2 k-points) to 30 min (56 atoms, 4 k-points) on 16 vCPUs (AMD EPYC), summing to 43 min.", "Together these used 21 vCPU-hours.", "These runs were for 6 cuts of its faces together."]}}